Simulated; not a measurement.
{"formula": "CrPdAu6", "space_group": "P4/mmm", "property": "magnetic moments under pressure", "method": {"name": "r²SCAN, from cells of slightly less and more volume with the shape and atoms relaxed, at 0 K", "program": "dft", "known_error": "In our tests of r²SCAN on three strongly magnetic metals, the net moment's fall with pressure was within 12% of the measured one in two of them, but three times too small in YFe₂, and in 29 crystals whose d ln m/d ln V was 1 or more, another meta-GGA found no magnetic order in half, and typically differed by a factor of two in the rest."}, "notes": ["The values leave out spin–orbit coupling.", "The remaining notes are on the crystal's structure and ground state.", "r²SCAN puts the magnetic metals Cr, Fe and Co too low in energy beside many of their compounds, so one that has been made can seem unstable, most of all where that element is among its competing phases.", "r²SCAN can give a metal moments that are too large, or that the real one lacks, and can choose the wrong order."], "values": {"log_moment_slope_with_log_volume": 0.3, "hydrostatic_bulk_modulus_GPa": 149}, "structure": {"cell": {"a": 4.082, "c": 8.143}, "sites": [["Cr", "1a", 0, 0, 0], ["Pd", "1b", 0, 0, 0.5], ["Au", "1c", 0.5, 0.5, 0], ["Au", "1d", 0.5, 0.5, 0.5], ["Au", "4i", 0, 0.5, 0.2496]], "relaxed_in": "r²SCAN", "starting_structure": "a calculated one from the Alexandria database"}, "ground_state": {"method": "r²SCAN", "program": "dft", "energy_above_hull_meV_per_atom": 14, "magnetic_order": "antiferromagnetic"}, "notes_on_the_results": {"notes": ["With 2% less and more volume (steps of 0.02 in ln V), and the shape and atoms relaxed, in the same magnetic order, the pressure changes by +3.14 and −2.80 GPa, which is a bulk modulus of 149 GPa. Each 1% of volume changes a by 0.33% and c by 0.34%.", "The integral of the spin density's size, which is 0.56 μB per atom, changes by −0.61% when squeezed and by +0.61% when stretched, so d ln m/d ln V is 0.30."]}, "run_times": {"this_property": ["r²SCAN relaxation in a fixed cell, 7 runs (16 atoms, 392 k-points, spin-polarised): from 30 s (1 step) to 75 s (3 steps) on 16 vCPUs, summing to 6.0 min."]}}